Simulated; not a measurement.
{"formula": "HfGe", "space_group": "Pnma", "property": "Bader charges", "method": {"name": "r²SCAN, with Bader's analysis of the density", "program": "our DFT code", "known_error": "In our tests on over 100 crystals, our DFT code's and VASP's mean charges of an element differed by 0.01 e in the median, and by about 0.3 e at most, in perchlorates, where our DFT code's match a calculation with all the electrons."}, "notes": ["A Bader charge is not an oxidation state: in a salt it's usually smaller, and in an alloy it also counts how the atoms share the space.", "Our own script averages the atoms' charges, and gives any maximum of the density on a bond between two like atoms of a non-metal or metalloid to those atoms.", "Electrons between the atoms, as in an electride, count as an atom's unless the density has a maximum there.", "The values leave out spin–orbit coupling."], "values": {"mean_charges_e": {"Hf": 1.4, "Ge": -1.4}, "mean_basin_volumes_Å3": {"Hf": 15.1, "Ge": 21.2}}, "structure": {"cell": {"a": 6.962, "b": 3.914, "c": 5.33}, "sites": [["Hf", "4c", 0.1776, 0.25, 0.1346], ["Ge", "4c", 0.0484, 0.25, 0.6567]], "relaxed_in": "r²SCAN", "starting_structure": "a calculated one, made by putting other elements into a structure from the Materials Project or the Crystallography Open Database and relaxing it with the learned potential PET-OMat"}, "ground_state": {"method": "r²SCAN", "program": "our DFT code", "energy_above_hull_meV_per_atom": 2, "magnetic_order": "none"}, "run_times": {"this_property": ["Our DFT code, r²SCAN single point with Bader charges (8 atoms, 630 k-points): 35 s on 4 vCPUs (AMD EPYC)."]}}